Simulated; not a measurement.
{"formula": "CuV(PO4)2", "space_group": "P2_1/m", "property": "relaxed structure and formation energy", "method": {"name": "r²SCAN", "program": "dft", "known_error": "On oxides and halides in our tests, it missed measured formation enthalpies by 0.07 eV per atom and volumes by 1% on average. Its competing phases and elements may have used any of our builds. Put on one zero, their energies agreed within 0.13 meV per atom in nine of ten, but about one magnetic run in fifty ended in another state."}, "notes": ["The hull is built from a list of measured and predicted phases of these elements, in the same method. Most of those were relaxed by a learned potential and then loosely by DFT, which in a few left the potential's cell as it was.", "In our tests the cohesive energies of 22 transition metals missed by 0.4 eV per atom on average, and a compound carries its elements' errors in proportion.", "A label such as P1 counts that element's sites, in the structure's order.", "The formation energy is relative to fcc Cu, bcc V, black P (measured enthalpies usually start from red P or else from white P, which lies higher) and O₂ molecules.", "r²SCAN binds monovalent Cu in oxides too weakly against divalent Cu and the metal, by about 0.1 eV for each Cu atom in our test against measurement. So it makes Cu₂O unstable against CuO and Cu, though the real one is stable.", "Its gap is called direct or indirect in the zone of the magnetic cell, which is twice as large as the crystal's primitive cell and folds its bands.", "r²SCAN can choose the wrong magnetic order, or give one to a crystal that really has none."], "caution": "Some of these results are doubtful; see the notes after them.", "structure": {"cell": {"a": 4.779, "b": 5.818, "c": 9.715, "beta": 92.8}, "sites": [["Cu", "2e", 0.1052, 0.25, 0.2132], ["V", "2e", 0.4352, 0.25, 0.7179], ["P", "2e", 0.5929, 0.25, 0.4105], ["P", "2e", 0.8855, 0.25, 0.9031], ["O", "2e", 0.1924, 0.25, 0.8678], ["O", "2e", 0.2777, 0.25, 0.3897], ["O", "2e", 0.6775, 0.25, 0.5645], ["O", "2e", 0.857, 0.25, 0.0564], ["O", "4f", 0.2838, 0.5518, 0.1711], ["O", "4f", 0.2773, 0.5344, 0.6596]], "relaxed_in": "r²SCAN", "before_relaxation": {"source": "a calculated one from the Materials Project", "space_group": "P2_1/m", "cell": {"a": 4.853, "b": 5.919, "c": 9.795, "beta": 91.61}, "sites": [["Cu", "2e", 0.0857, 0.25, 0.2165], ["V", "2e", 0.4666, 0.25, 0.7205], ["P", "2e", 0.5698, 0.25, 0.4052], ["P", "2e", 0.9087, 0.25, 0.9014], ["O", "2e", 0.2166, 0.25, 0.8704], ["O", "2e", 0.2564, 0.25, 0.3942], ["O", "2e", 0.6713, 0.25, 0.5568], ["O", "2e", 0.8582, 0.25, 0.0529], ["O", "4f", 0.2552, 0.5549, 0.1762], ["O", "4f", 0.3048, 0.5359, 0.6668]]}}, "values": {"formation_energy_eV_per_atom": -2.147, "energy_above_hull_meV_per_atom": 35, "cohesive_energy_eV_per_atom": 5.32, "band_gap_eV": 0.6, "gap_is_direct": true, "least_direct_gap_eV": 0.6, "density_g_per_cm3": 3.75, "volume_Å3_per_atom": 11.24, "magnetic_order": "antiferromagnetic", "kind_of_order_is_decided_in_this_method": false, "net_moment_μB_per_formula_unit": 0.0, "dimensions_of_bonding": 3, "is_polar": false, "nearest_neighbours_Å": {"P–O": 1.5, "Cu–O": 1.87, "V–O": 1.89}, "neighbours": {"Cu": "6 O (4 at 1.87 to 2.00 and 2 at 2.58 Å)", "V": "6 O at 1.89 to 2.04 Å [VO₆ octahedron, angles 69 to 122°]", "P1 and P2": "4 O at 1.50 to 1.57 Å", "O1 and O3": "1 P at 1.52 to 1.53 Å and 1 V at 1.91 to 1.93 Å (P–O–V 128 to 143°)", "O2 and O4": "1 P at 1.50 to 1.51 Å and 1 Cu at 1.87 to 1.88 Å (P–O–Cu 121 to 136°)", "O5": "1 P at 1.56 Å, 1 Cu at 2.00 Å and 1 V at 2.04 Å", "O6": "1 P at 1.57 Å, 1 V at 1.89 Å (P–O–V 132°) and 1 Cu at 2.58 Å"}, "shortest_distances_of_other_pairs_Å": {"Cu–V": 3.69}, "lowest_mixture_of_other_formulas": [{"formula": "Cu(VO)2(PO4)2", "space_group": "P2_1/c", "share_of_atoms": 0.417, "formation_energy_eV_per_atom": -2.289, "structure_is_by_analogy": true}, {"formula": "Cu2P2O7", "space_group": "C2/c", "share_of_atoms": 0.306, "formation_energy_eV_per_atom": -1.811, "structure_is_from": "the Materials Project"}, {"formula": "VP2O7", "space_group": "P-1", "share_of_atoms": 0.278, "formation_energy_eV_per_atom": -2.429, "structure_is_from": "Alexandria"}], "energy_above_that_mixture_meV_per_atom": 35}, "notes_on_the_results": {"notes": ["DFT reaches this structure both by itself and after a learned potential has taken the relaxation's first steps. No distortion of lower symmetry was looked for, except any that an order of spins or orbitals brings, so the crystal may be unstable against one.", "Through its 6 O, Cu shares an edge with 1 P, and corners with 4 V and 4 P. Through its 6 O, V shares an edge with 1 P, and corners with 4 Cu and 4 P. Through its 4 O, P1 shares an edge with 1 Cu, and corners with 1 Cu and 3 V. Through its 4 O, P2 shares an edge with 1 V, and corners with 3 Cu and 1 V.", "No other structure of this formula was found to lie lower.", "The magnetic order is undecided, since the lowest states are too close to rank with confidence.", "Without a U, the gap in r²SCAN of a compound with moments on an open d shell can be several times too narrow."]}, "run_times": {"relaxation_and_ground_state": ["The learned potential PET-OMat, first guess at the structure, which DFT may not use (24 atoms): 11 s on 4 vCPUs (AMD EPYC).", "r²SCAN single point, 3 runs (24 atoms): from 12 s (48 k-points, light settings) to 24 s (36 k-points, spin-polarised) on 4 vCPUs (AMD EPYC), summing to 59 s.", "r²SCAN single point, 34 runs (spin-polarised): from 8 s (24 atoms, 48 k-points, light settings) to 41 s (48 atoms, 84 k-points) on 16 vCPUs (AMD EPYC), summing to 8.1 min.", "r²SCAN relaxation, 6 runs: from 11 s (24 atoms, 144 k-points, 2 steps) to 28 s (48 atoms, 40 k-points, spin-polarised, 6 steps) on 16 vCPUs (AMD EPYC), summing to 1.9 min.", "r²SCAN single point with band energies, 3 runs (48 atoms, 84 k-points, spin-polarised): from 31 s (bands at 10 k-points) to 70 s (bands at 85 k-points) on 16 vCPUs (AMD EPYC), summing to 2.6 min.", "Together these used 3.4 vCPU-hours."]}}